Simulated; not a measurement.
{"formula": "RbMnP", "space_group": "P4/nmm", "property": "effective masses", "method": {"name": "r²SCAN+rVV10 without spin–orbit coupling or phonons, as the bare bands' conductivity masses, averaged over each edge's carriers at 300 K", "program": "The DFT code and BoltzTraP2 26.3.1", "known_error": "We have no test on magnets, whose masses depend strongly on the functional."}, "notes": ["A carrier's mass is the harmonic mean over directions.", "The distance to the next band is the least at one k-point, among the states within 0.1 eV of the edge.", "Spin–orbit coupling splits a degenerate valence top, and can make the holes' density-of-states mass lighter.", "The moments are held in their order, which a real crystal may have lost at 300 K. Another order, even of nearly the same energy, can halve or double a heavy mass.", "Values are capped at 50 mₑ. A heavier mass is only rough, and the interpolation's noise can make it far too light.", "The remaining notes are on the crystal's structure and ground state.", "Without a U, the gap in r²SCAN+rVV10 of a compound with moments on an open d shell can be several times too narrow.", "r²SCAN+rVV10 can choose the wrong magnetic order, or give one to a crystal that really has none."], "caution": "Some of these results are doubtful; see the notes after them.", "structure": {"origin_choice": 2, "cell": {"a": 4.233, "c": 8.051}, "sites": [["Rb", "2c", 0.25, 0.25, 0.3554], ["Mn", "2a", 0.75, 0.25, 0], ["P", "2c", 0.25, 0.25, 0.8357]], "relaxed_in": "r²SCAN+rVV10", "starting_structure": "a calculated one from the Materials Project"}, "values": {"electron_mass_mₑ": 1.2, "electron_masses_by_direction_mₑ": {"in the ab plane": 1.4, "along c": 0.97}, "electron_density_of_states_mass_mₑ": 3.6, "effective_density_of_conduction_states_at_300_K_per_cm3": 1.7e+20, "distance_to_the_next_conduction_band_of_its_spin_eV": 0.0, "hole_mass_mₑ": 0.85, "hole_masses_by_direction_mₑ": {"in the ab plane": 0.57, "along c": "over 50"}, "hole_density_of_states_mass_mₑ": 3.0, "effective_density_of_valence_states_at_300_K_per_cm3": 1.3e+20, "distance_to_the_next_valence_band_of_its_spin_eV": 0.0}, "ground_state": {"method": "r²SCAN+rVV10", "program": "dft", "energy_above_hull_meV_per_atom": 0, "magnetic_order": "antiferromagnetic"}, "notes_on_the_results": {"notes": ["Two bands of one spin meet at the conduction bottom.", "Holes: 0.57 mₑ in the ab plane and over 220 along c, with a harmonic mean of 0.85. Their density-of-states mass, with all bands and valleys, is 3.03 mₑ. Two bands of one spin meet at the edge.", "HSE06 puts a band edge in another valley, so the masses may differ from these.", "The magnetic cell is twice as large as the crystal's primitive cell. That folds the bands, so the next band can be the same one, brought from another wavevector.", "The remaining notes are on the crystal's structure and ground state.", "The crystal's relaxation moved far from the starting structure.", "The crystal's strongest bonds, judged by their lengths, formed layers before its relaxation, and now form a three-dimensional network."]}, "run_times": {"this_property": ["r²SCAN+rVV10 single point with band energies, 7 runs (12 atoms, 243 k-points, spin-polarised): from 7 s (bands at 2 k-points) to 29 s (bands at 164 k-points) on 16 vCPUs (AMD EPYC), summing to 2.4 min.", "BoltzTraP2, band interpolation and Boltzmann transport (12 atoms, 16 bands, 650 irreducible k-points): 16 s on 4 vCPUs (Intel Xeon).", "Together these used 39 vCPU-minutes."]}}